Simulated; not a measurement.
{"formula": "Cu3SbS3", "space_group": "P2_12_12_1", "property": "Seebeck coefficient against doping and temperature", "of": {"carriers": "electrons"}, "method": {"name": "Boltzmann equation at a constant relaxation time, on r²SCAN's bands with spin–orbit coupling", "program": "The DFT code and BoltzTraP2 26.3.1", "known_error": "In our only tests with gaps over 1 eV in r²SCAN, on three oxides and TiCoSb, whose gaps reach 2.2 eV, it fell short of all 14 measured coefficients, typically by a third. Our checks add no k-points between the lines that a note describes, so a value can occasionally be off by several times what they show, above all where many bands cross near an edge, as in a supercell."}, "notes": ["Each mass is that of one parabolic band with as many electrons and the same conductivity or Seebeck coefficient. Those are of the electrons alone, and count the undoped crystal's own among them.", "The values without an axis are for grains of all orientations side by side.", "While one sign of carrier conducts, the coefficient depends on how the relaxation time changes with energy, and not on its length. The second set of values has scattering in proportion to the density of states, which in doped crystals missed measurements by more, nearly always falling short, and sometimes had the wrong sign.", "The highest power factor is sought among the dopings of 10¹⁷ to 10²¹ per cm³ that give the coefficient the carriers' own sign, and leave the Fermi level within 0.5 eV of the gap.", "Doping only moves the Fermi level in the static crystal's bands, which is crude at 10²¹ per cm³. Phonon drag and polarons are left out, and whether the crystal can be so doped or so heated isn't calculated.", "The remaining notes are on the crystal's structure and ground state.", "r²SCAN puts Cu's and Ag's filled d levels too high, so such a compound's gap is typically 0.6 to 1.1 eV too narrow, and can close."], "caution": "Some of these results are doubtful; see the notes after them.", "structure": {"cell": {"a": 6.503, "b": 8.031, "c": 10.268}, "sites": [["Cu", "4a", 0.0141, 0.0757, 0.0368], ["Cu", "4a", 0.0578, 0.6692, 0.0935], ["Cu", "4a", 0.1315, 0.8685, 0.4141], ["Sb", "4a", 0.1142, 0.7267, 0.7636], ["S", "4a", 0.1, 0.3164, 0.9263], ["S", "4a", 0.0988, 0.3379, 0.5553], ["S", "4a", 0.123, 0.0498, 0.2472]], "relaxed_in": "r²SCAN", "starting_structure": "a calculated one from the Materials Project"}, "values": {"net_doping_per_cm3": [1e+18, 1e+19, 1e+20, 1e+21], "seebeck_coefficient_microvolt_per_K": {"300 K": [-609, -411, -218, -65], "600 K": [-689, -491, -294, -114], "900 K": [-667, -532, -336, -145]}, "seebeck_coefficient_with_scattering_by_density_of_states_microvolt_per_K": {"300 K": [-566, -369, -177, -37], "600 K": [-645, -447, -251, -80], "900 K": [-625, -492, -296, -112]}, "seebeck_coefficient_by_axis_microvolt_per_K": {"a": {"300 K": [-605, -407, -215, -61], "600 K": [-685, -487, -290, -108], "900 K": [-645, -527, -330, -138]}, "b": {"300 K": [-628, -431, -237, -73], "600 K": [-701, -502, -304, -110], "900 K": [-699, -532, -334, -134]}, "c": {"300 K": [-602, -404, -210, -62], "600 K": [-686, -488, -292, -121], "900 K": [-669, -538, -342, -159]}}, "conductivity_over_relaxation_time_1e18_per_ohm_m_s": {"300 K": [0.025, 0.25, 2.5, 21], "600 K": [0.022, 0.22, 2.2, 19], "900 K": [0.022, 0.2, 1.9, 17]}, "conductivity_over_relaxation_time_by_axis_1e18_per_ohm_m_s": {"a": {"300 K": [0.03, 0.3, 2.9, 24], "600 K": [0.025, 0.25, 2.5, 21], "900 K": [0.024, 0.22, 2.1, 18]}, "b": {"300 K": [0.016, 0.16, 1.6, 17], "600 K": [0.016, 0.16, 1.6, 15], "900 K": [0.015, 0.14, 1.4, 12]}, "c": {"300 K": [0.031, 0.31, 3.0, 22], "600 K": [0.026, 0.26, 2.5, 21], "900 K": [0.026, 0.23, 2.2, 20]}}, "undoped_seebeck_coefficient_microvolt_per_K": {"600 K": -320, "900 K": -291}, "undoped_seebeck_coefficient_with_scattering_by_density_of_states_microvolt_per_K": {"600 K": -124, "900 K": -252}, "undoped_seebeck_coefficient_by_axis_microvolt_per_K": {"a": {"600 K": -224, "900 K": -185}, "b": {"600 K": -698, "900 K": -548}, "c": {"600 K": -239, "900 K": -271}}, "undoped_conductivity_over_relaxation_time_1e18_per_ohm_m_s": {"600 K": 0.00011, "900 K": 0.0085}, "undoped_conductivity_over_relaxation_time_by_axis_1e18_per_ohm_m_s": {"a": {"600 K": 0.00013, "900 K": 0.01}, "b": {"600 K": 6.2e-05, "900 K": 0.005}, "c": {"600 K": 0.00014, "900 K": 0.01}}, "undoped_carriers_of_each_sign_per_cm3": {"600 K": 3100000000000000.0, "900 K": 2.9e+17}, "fermi_level_above_the_conduction_band_bottom_eV": {"300 K": [-0.12, -0.06, 0.01, 0.13], "600 K": [-0.3, -0.18, -0.05, 0.11], "900 K": [-0.49, -0.31, -0.13, 0.09]}, "conductivity_mass_in_electron_masses": {"300 K": [1.1, 1.1, 1.1, 1.3], "600 K": [1.3, 1.3, 1.3, 1.5], "900 K": [1.4, 1.4, 1.5, 1.7]}, "seebeck_mass_in_electron_masses": {"300 K": [2.4, 2.4, 2.4, 2.2], "600 K": [2.3, 2.3, 2.3, 2.1], "900 K": [2.1, 2.1, 2.1, 1.9]}, "highest_power_factor_over_relaxation_time_1e10_W_per_m_K2_s": {"300 K": 13, "600 K": 28, "900 K": 37}, "doping_at_that_power_factor_per_cm3": {"300 K": 2e+20, "600 K": 5e+20, "900 K": 7e+20}, "seebeck_coefficient_at_that_power_factor_microvolt_per_K": {"300 K": -152, "600 K": -167, "900 K": -176}, "gap_of_these_bands_eV": 1.17}, "ground_state": {"method": "r²SCAN", "program": "dft", "energy_above_hull_meV_per_atom": 39, "magnetic_order": "none"}, "notes_on_the_results": {"notes": ["The undoped crystal's own electrons and holes change the coefficient by 10 μV/K or more up to 10¹⁸ per cm³ at 900 K, and the second set's often at heavier doping and lower temperature too. Those values hang on the gap, and on giving electrons and holes the same relaxation time. r²SCAN usually makes a gap too narrow. HSE06 gives these bands a gap of 1.93 eV.", "The bands have a gap of 1.17 eV, against a gap of 1.22 eV without spin–orbit coupling.", "Within 0.3 eV of their bottom, the conduction bands have minima at a point near k = (0.43, 0, 0.42) (2 valleys, in one spin–orbit branch), at the zone-boundary point k = (0.5, 0, 0.5) (one valley, shared by 3 bands of one spin, 0.01 eV higher), at a point near k = (0, 0.23, 0) (2 valleys, in one spin–orbit branch, 0.13 eV higher), at the zone-boundary point k = (0.5, 0, 0) (one valley, 0.17 eV higher) and further off at other points. Here k is in the reciprocal axes of the conventional cell. Valleys with a barrier of under 15 meV between them count as one. Where the coupling parts the spins, a valley that is named for a point may lie beside it. Where two bands cross, the interpolation can make the crossing look like a valley.", "The sums count the calculated bands' states within 1.2 eV of the band edges, with BoltzTraP2's limit on the Fermi function's argument (fd._FD_XMAX) set to 60. For the second set, our script finds the mean squared velocity at each energy in bins of 0.005 meV, on up to eight randomly shifted k-meshes.", "BoltzTraP2 interpolated the bands from 428 k-points that symmetry leaves distinct, and misses further points near the edges by about 2 meV. The crystal's lattice planes lie up to 10.3 Å apart, so each k-point near a band edge was put on a line of 12 across the zone, at right angles to those planes. As a check, the sums were repeated with lines of half as many, and with a Fourier series that is smoother from one line to the next, each time with other random shifts. That changes the given tables of Seebeck coefficients and conductivities by 2% or less, with a coefficient's size taken as at least 86 μV/K and at most 500.", "The undoped values hang on the gap, and the coefficient above all on the assumption that electrons and holes have the same relaxation time. At 600 K they hold only for a perfect crystal, since a real one's defects can outnumber so few carriers. At 300 K so few carriers cross the gap that they aren't given."]}, "run_times": {"this_property": ["r²SCAN+SOC single point with band energies, 4 runs (28 atoms, 24 k-points): from 2.6 min (bands at 20 k-points) to 7.3 min (bands at 102 k-points) on 16 vCPUs (Intel Xeon), summing to 20 min.", "r²SCAN+SOC single point with band energies, 3 runs (28 atoms, 24 k-points): from 2.9 min (bands at 76 k-points) to 8.5 min (bands at 77 k-points) on 16 vCPUs (Intel Xeon), summing to 19 min.", "BoltzTraP2, band interpolation and Boltzmann transport, 3 runs (28 atoms, 46 bands): from 23 s (428 irreducible k-points) to 25 s (355 irreducible k-points) on 4 vCPUs (AMD EPYC), summing to 72 s.", "BoltzTraP2, band interpolation and search for valleys (28 atoms, 46 bands, 204 irreducible k-points): 4 s on 4 vCPUs (AMD EPYC).", "Together these used 10 vCPU-hours."]}}